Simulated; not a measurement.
{"formula": "B", "space_group": "R-3m", "property": "lattice thermal conductivity", "of": {"temperature_K": 300}, "method": {"name": "the phonons' Boltzmann equation with three-phonon, four-phonon and isotope scattering, and wave-like tunnelling between branches, on forces from r²SCAN", "program": "The DFT code, phono3py 4.13 and FourPhonon 1.3, with our own scripts for the force constants", "known_error": "In our test of r²SCAN near 300 K on 44 crystals that are bonded in three dimensions, it lay typically 13% above single crystals' measured values and 50% above polycrystals', and one in ten was off by a factor of 2."}, "notes": ["The conductivity is a mean over directions, for the perfect lattice as it is at 0 K, whether or not that survives to this temperature.", "The force constants were fitted to the forces in 90 randomly displaced supercells.", "The strongest bonds set the cubic forces' share, which says little of a loosely held atom.", "The carriers' medians are weighted by the heat that each mode carries, and that of the free path needn't be the product of the other two. These medians follow whichever modes still carry the heat, so more scattering can raise them.", "Branches are counted from the lowest at each wavevector.", "The phonons' mesh has 729 wavevectors, and a listed mode's share of the heat is that of all its equivalent wavevectors together. The modes nearest Γ also stand for the longer waves that the mesh misses, so their shares, and those of the lowest frequencies, depend on the mesh.", "The grains' walls are taken to scatter every phonon.", "Wavevectors q are in the reciprocal axes of the conventional cell.", "The remaining notes are on the crystal's structure and ground state.", "The gap in r²SCAN is typically 20 to 30% too narrow, by our tests."], "caution": "The crystal's structure or ground state is in some doubt; see the notes after the results.", "values": {"conductivity_W_per_m_K": 120, "conductivity_by_axis_W_per_m_K": {"a": 89, "b": 89, "c": 170}, "isotopically_pure_conductivity_W_per_m_K": 140, "conductivity_in_100_nm_grains_W_per_m_K": 37, "lattice_thermal_diffusivity_mm2_per_s": 47, "isochoric_heat_capacity_MJ_per_m3_K": 2.49, "heat_carriers": {"median_free_path_nm": 250, "median_speed_km_per_s": 8.8, "median_lifetime_ps": 30, "percent_of_heat_capacity_that_carries_half_the_heat": 0.79}, "frequency_below_which_heat_is_carried_cm-1": {"50%": 174, "90%": 369}, "percent_of_heat_by_frequency_cm-1": {"0 to 100": 20, "100 to 150": 19, "150 to 200": 22, "200 to 250": 10, "250 to 300": 10, "300 to 350": 6, "350 to 400": 4, "400 to 450": 3, "over 450": 4}, "percent_of_heat_by_branch": {"1": 24, "2": 38, "3": 28, "4": 3, "5": 2, "6": 3, "7 to 36": 2}, "modes_that_carry_the_most_heat": [{"branch": 2, "at": "q = (1/9, 0, 0)", "equivalent_wavevectors": 6, "frequency_cm-1": 81, "speed_km_per_s": 9.2, "lifetime_ps": 200, "percent_of_heat": 9.6}, {"branch": 2, "at": "q = (0, 0, 1/3)", "equivalent_wavevectors": 2, "frequency_cm-1": 83, "speed_km_per_s": 9.2, "lifetime_ps": 240, "percent_of_heat": 4.5}, {"branch": 1, "at": "q = (0, 0, 1/3)", "equivalent_wavevectors": 2, "frequency_cm-1": 83, "speed_km_per_s": 9.2, "lifetime_ps": 240, "percent_of_heat": 4.5}, {"branch": 3, "at": "q = (0, 1/9, 1/3)", "equivalent_wavevectors": 6, "frequency_cm-1": 174, "speed_km_per_s": 14, "lifetime_ps": 42, "percent_of_heat": 4.1}, {"branch": 3, "at": "q = (1/9, 0, 1/3)", "equivalent_wavevectors": 6, "frequency_cm-1": 180, "speed_km_per_s": 14, "lifetime_ps": 41, "percent_of_heat": 4.0}, {"branch": 3, "at": "q = (0, 0, 1/3)", "equivalent_wavevectors": 2, "frequency_cm-1": 140, "speed_km_per_s": 15, "lifetime_ps": 74, "percent_of_heat": 3.8}, {"branch": 3, "at": "q = (1/9, 0, 0)", "equivalent_wavevectors": 6, "frequency_cm-1": 117, "speed_km_per_s": 13, "lifetime_ps": 39, "percent_of_heat": 3.8}, {"branch": 2, "at": "q = (1/9, 0, 1/3)", "equivalent_wavevectors": 6, "frequency_cm-1": 122, "speed_km_per_s": 9.4, "lifetime_ps": 44, "percent_of_heat": 2.1}], "heat_capacity_weighted_anharmonic_linewidth_percent_of_frequency": 0.22, "cubic_forces_at_classical_thermal_displacements_percent_of_harmonic": 12, "four_phonon_percent_of_heat_carrying_phonons_scattering": 1, "tunnelling_percent_of_conductivity": 0}, "measured": ["Measured on B (phase not stated): thermal conductivity 27.6 W/(m K) (300 K).", "Measured on B (phase not stated): thermal conductivity 27 W/(m K) (300 K).", "Measured on B (phase not stated): thermal conductivity 27 W/(m K) (near room temperature).", "Measured on B (β-rhombohedral, R-3m): thermal conductivity 27.4 W/(m K) (298 K).", "Measured on B (rhombohedral, R-3m): thermal conductivity 27 W/(m K) (298 K).", "Measured on B (β-B, R-3m): thermal conductivity 27 W/(m K)."], "structure": {"cell": {"a": 4.899, "c": 12.514}, "sites": [["B", "18h", 0.1185, 0.8815, 0.3914], ["B", "18h", 0.1371, 0.8629, 0.1424]], "relaxed_in": "r²SCAN", "starting_structure": "a measured one from the Crystallography Open Database"}, "ground_state": {"method": "r²SCAN", "program": "dft", "energy_above_hull_meV_per_atom": 0, "magnetic_order": "none"}, "notes_on_the_results": {"notes": ["The conductivity would be 1% higher without four-phonon scattering, and 1% lower in the relaxation-time approximation.", "Our own correction for the longest sound waves, which phono3py's mesh samples poorly, gives 19% of the conductivity.", "A separate calculation of its harmonic spectrum, by frozen waves, found no imaginary mode at its own wavevectors.", "The remaining notes are on the crystal's structure and ground state.", "Learned potentials relaxed some other structures of this formula and put them higher, and DFT didn't calculate them, so one may still be lower."]}, "run_times": {"this_property": ["Drawing of randomly displaced supercells: 1 s on 4 vCPUs (AMD EPYC).", "r²SCAN single point, 62 runs: from 2 s (36 atoms, 32 k-points) to 20 s (60 atoms, 16 k-points) on 16 vCPUs, summing to 5.6 min.", "r²SCAN single point, 32 runs: from 6 s (36 atoms, 24 k-points) to 24 s (48 atoms, 16 k-points) on 4 vCPUs, summing to 7.7 min.", "phono3py and FourPhonon, phonon Boltzmann transport with three-phonon scattering and randomly sampled four-phonon processes, after a fit of force constants to given forces (12 atoms, 729 three-phonon q-points): 1.8 min on 16 vCPUs (AMD EPYC).", "Together these used 2.5 vCPU-hours."]}}